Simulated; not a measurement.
{"formula": "LaIrF7", "space_group": "P2_1/c", "property": "lattice thermal conductivity", "of": {"temperature_K": 600}, "method": {"name": "the phonons' Boltzmann equation with three-phonon, four-phonon and isotope scattering but none by spins, and wave-like tunnelling between branches, on forces from r²SCAN", "program": "The DFT code, phono3py 4.13 and FourPhonon 1.3, with our own scripts for the force constants", "known_error": "Our test against measurement left out runs that failed such a check."}, "notes": ["The crystal is taken as perfectly ordered, and any mixing of its elements on one kind of site, as in a solid solution, would usually lower the conductivity, and greatly if their masses differ widely.", "The forces are those of the antiferromagnetic state that was calculated, at 0 K. Heat that the spins carry is left out, and so is their scattering of phonons. That scattering would lower the lattice's part, above all where the spins are disordered. In our test at 300 K, MnF₂, MnO and MnTe, and NiO and Fe₂O₃ with a U, came out at 0.7 to 1.4 times their measured conductivities, but Cr₂O₃ at 3.4 times.", "An element's sites are numbered in the order in which the structure lists them.", "Wavevectors q are in the reciprocal axes of the conventional cell.", "The values leave out spin–orbit coupling.", "The remaining notes are on the crystal's structure and ground state.", "With spin–orbit coupling a gap in r²SCAN is usually too narrow, so it needn't be nearer the real one than the gap without.", "The magnetic orders were compared without spin–orbit coupling, which is strong on Ir, and can change which is lowest.", "r²SCAN can choose the wrong magnetic order, or give one to a crystal that really has none."], "caution": "Some of these results are doubtful; see the notes after them.", "values": {"conductivity_W_per_m_K": null}, "structure": {"cell": {"a": 9.299, "b": 5.6, "c": 12.555, "beta": 118.55}, "sites": [["La", "4e", 0.1906, 0.2463, 0.2663], ["Ir", "4e", 0.2725, 0.7454, 0.0429], ["F", "4e", 0.0379, 0.7424, 0.9513], ["F", "4e", 0.0395, 0.6046, 0.7323], ["F", "4e", 0.2575, 0.5566, 0.1699], ["F", "4e", 0.2683, 0.0301, 0.1267], ["F", "4e", 0.2901, 0.5617, 0.4178], ["F", "4e", 0.2814, 0.0433, 0.4625], ["F", "4e", 0.4927, 0.2342, 0.3639]], "relaxed_in": "r²SCAN", "starting_structure": "a guess, made by putting other elements into another crystal's structure, and relaxing or resizing it with learned potentials"}, "ground_state": {"method": "r²SCAN", "program": "dft", "energy_above_hull_meV_per_atom": 0, "magnetic_order": "antiferromagnetic", "kind_of_order_is_decided_in_this_method": false}, "notes_on_the_results": {"notes": ["The conductivity isn't settled, since the fitted force constants miss the cubic forces by 28.8%, where the limit is 25%. That is a failure of the fit, which in a magnet or a metal can come of the electrons changing their state as the atoms move.", "Its phonons' widths are on average 12.7% of their frequencies, where we trust this perturbation theory only up to 8%. Without four-phonon scattering, whose calculated rates are unsure once they are so high, the mean width would be 6.3%. The solution itself came to 0.79 W/(m K), as a mean over directions. That and the figures below may be far off, and count as no values. In our tests, crystals that were too anharmonic mostly came out at 0.4 to 0.9 times their measured conductivities, but CuI at 4 times. The force constants were fitted to the forces in 70 randomly displaced supercells, with Born charges found by perturbation theory with PBEsol+U, on the crystal as relaxed in that, with a U of 2.5 eV on Ir.", "By direction, the solution came to 0.73 W/(m K) along a, 0.81 along b and 0.85 along c, and its principal values are 0.71, 0.81 and 0.85. The lowest lies 6° from the normal to b and c.", "The heat capacity is 2.48 MJ/(m³ K). In displacements as large as classical thermal motion's, the cubic forces are 27% of the harmonic ones. The strongest bonds set that figure, which says little of a loosely held atom. Over all the modes, most of which carry little heat, the phonons' widths are on average 12.7% of their frequencies, and would be 6.3% without four-phonon scattering. Four-phonon collisions make 36% of the scattering of those that carry the heat.", "Half of the heat is carried by phonons below 30 cm⁻¹, and nine tenths below 227, in a spectrum that reaches 640 and whose widest gap runs from 290 to 333. Half is carried by free paths of over 5.6 nm, in modes that hold 0.49% of the heat capacity. Half is carried by phonons that are faster than 2.2 km/s, and half by those that live longer than 2.1 ps. These medians follow whichever modes still carry the heat, so more scattering can raise them.", "By frequency, in steps of 50 cm⁻¹ from zero, the shares of the heat are 76, 8, 3, 2, 1, 1, 1, 2, 1 and 2%, with 3% above 500. By branch, counted from the lowest at each wavevector, the first 6 carry 37, 22, 16, 2, 1 and 1%, and the other 102 together 21%.", "These are the 8 modes with the largest shares of the heat on this mesh of 135 wavevectors, each with its number of equivalent wavevectors, its frequency, speed and lifetime, and their joint share: branch 1 at q = (1/5, 1/9, −1/3), ×4, 16 cm⁻¹, 3.5 km/s, 5.6 ps, 7.4%; branch 1 at q = (0, 1/9, 1/3), ×4, 17 cm⁻¹, 2.6 km/s, 5.4 ps, 4.2%; branch 2 at q = (1/5, 1/9, −1/3), ×4, 21 cm⁻¹, 2.4 km/s, 5.9 ps, 3.8%; branch 1 at q = (1/5, 0, −1/3), ×2, 17 cm⁻¹, 2.4 km/s, 6.9 ps, 3.0%; branch 2 at q = (0, 0, 1/3), ×2, 29 cm⁻¹, 3.0 km/s, 4.3 ps, 2.8%; branch 3 at q = (0, 1/9, 0), ×2, 21 cm⁻¹, 3.1 km/s, 5.3 ps, 2.5%; branch 1 at q = (1/5, 0, 0), ×2, 12 cm⁻¹, 1.6 km/s, 15 ps, 2.4%; branch 1 at q = (0, 1/9, 0), ×2, 11 cm⁻¹, 1.8 km/s, 16 ps, 2.4%. The modes nearest Γ also stand for the longer waves that the mesh misses, so their shares, and those of the lowest frequencies, depend on the mesh. The four-phonon rates are sampled at random, so the lifetime and share of a mode that is scattered mostly that way can be far off.", "It would be 31% higher without four-phonon scattering, the same with one isotope of each element, and the same by relaxation times. Tunnelling between modes gives 59% of it, or 0.47 W/(m K), which is left out of the shares of the heat above. Our own correction for the longest sound waves, which phono3py's mesh samples poorly, gives 8% of the conductivity. In grains of 100 nm, whose walls scatter every phonon, it is 0.76 W/(m K), or 96% as much. That includes 0.47 W/(m K) of tunnelling, which was calculated again with the walls' scattering added to the modes' widths. Of the heat in those grains, tunnelling aside, half is carried below 32 cm⁻¹ and nine tenths below 255, and the lowest three branches carry 73%. With tunnelling, the conductivity within such a grain is 0.70 W/(m K) along a, 0.78 along b and 0.81 along c. Tunnelling isn't calculated again for the mean values without four-phonon scattering and with one isotope of each element, but is held at 0.47 W/(m K).", "By the fitted force constants, the lowest optical mode at Γ is 47 cm⁻¹, with 76% of its kinetic energy on F (20% on F6 and 15% on F5) and 23% on La; and the lowest mode of the waves that double the cell, at q = (1/2, 0, 0), is 23 cm⁻¹, moving the atoms mostly along b, with 42% of its kinetic energy on Ir, 30% on La and 28% on F. Under 40 cm⁻¹ the fit can be off by tens of cm⁻¹, and can hide a weak instability. A mode can be low because its atoms are heavy, so these shares needn't show which atom is held most loosely.", "At 600 K its phonons are strongly damped. Heat then also shifts their frequencies, which is left out, and can change the value by a third or more.", "A separate calculation of its harmonic spectrum, by frozen waves, found no imaginary mode at its own wavevectors.", "The remaining notes are on the crystal's structure and ground state.", "The magnetic order is undecided, since the lowest states are too close to rank with confidence.", "The gap depends on the order: in r²SCAN and on the same k-points, another state, with a net moment of 0.5 μB per formula unit, has a gap that is 0.11 eV narrower.", "The ground state's band edges weren't searched for again with spin–orbit coupling, so its gap with that may be too wide.", "Without a U, the gap in r²SCAN of a compound with moments on an open d shell can be several times too narrow."]}, "run_times": {"this_property": ["Drawing of randomly displaced supercells: 5 s on 4 vCPUs (AMD EPYC).", "r²SCAN single point, 74 runs (spin-polarised): from 2.2 min (108 atoms, 2×2×2 k-mesh) to 14 min (180 atoms, 4 k-points) on 16 vCPUs, summing to 7.9 h.", "PBEsol+U single point, 2 runs (36 atoms, 18 k-points, spin-polarised): 83 s to 1.9 min each on 4 vCPUs (Intel Xeon).", "PBEsol+U single point (36 atoms, 72 k-points, spin-polarised): 80 s on 16 vCPUs (Intel Xeon).", "PBEsol+U search for the lowest filling of the orbitals (36 atoms, 9 k-points, spin-polarised, light settings): 13 min on 4 vCPUs (Intel Xeon).", "PBEsol+U relaxation (36 atoms, 18 k-points, spin-polarised, 7 steps): 86 s on 16 vCPUs (Intel Xeon).", "PBEsol+U single point with band energies, 3 runs (36 atoms, 72 k-points, spin-polarised): from 1.7 min (bands at 22 k-points) to 2.2 min (bands at 56 k-points) on 16 vCPUs (Intel Xeon), summing to 5.9 min.", "PBEsol+U DFPT permittivity and Born charges with their ground state (36 atoms, 48 k-points, further k-points of its own for the field's response, spin-polarised): 22 min on 16 vCPUs (Intel Xeon).", "phono3py and FourPhonon, phonon Boltzmann transport with three-phonon scattering and randomly sampled four-phonon processes, after a fit of force constants to given forces (36 atoms, 135 three-phonon q-points): 13 min on 16 vCPUs (Intel Xeon).", "Together these used 138 vCPU-hours."]}}